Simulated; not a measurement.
{"property": "how strain changes a hop's barrier", "host": "wurtzite ZnO", "formula": "ZnO", "defect": "Ni on a site of Zn paired with a vacancy of Zn", "symbol": "Ni_Zn–v_Zn", "method": "Plane-wave PAW DFT, in a supercell of 140 sites with one k-point away from Γ, Gaussian smearing of 0.01 eV and no symmetry, at 0 K and without vibrations, dispersion or spin–orbit coupling. The starts are the lowest form and the highest saddle of the lowest path for long-range travel that a search with elastic bands had found in r²SCAN, without strain and with an older build. That path keeps the vacancy within 4.6 Å of the guest. r²SCAN relaxed the atoms to 0.005 eV/Å without strain, and to 0.01 at each strain of the series. The saddle, to twice those forces, came from a minimum-mode search that tested its curvature and order once but not its ends, and was mostly followed by relaxations across that mode and our own Newton steps along it. HSE06 and PBEsol each moved the atoms again, without strain. Each method has its own lattice and elastic constants, and its cutoff's middle is 570 eV in r²SCAN, 510 eV in HSE06 and 510 eV in PBEsol. Each relaxed cell was searched for lower electronic states, with an open shell's net spin held. A strained one starts from the unstrained structure and magnetic order, so another form may come lower under strain. Dipoles come from the stress less the perfect supercell's, averaged over the defect's own symmetry. Charged formation energies have Kumagai and Oba's correction, with r²SCAN's static permittivity and its slope in the strain. Their dipoles take the band edge's own slope, in place of the program's estimated offset. A barrier is a plain difference of energies.", "known_error": "This kind missed its check against measurements. The main methods missed five measured migration volumes, all small, by 93% of their mean size on average. Only one was in a host with a gap, germanium, where r²SCAN has the right sign but over twice the size. No saddle's anisotropy was checked. A migration volume can depend on the supercell's size, mostly in oxides and Ge. In r²SCAN a larger supercell changed 13 of 77 migration volumes by over 10% and 0.5 Å³, with a median of 19% among those. Ten of them were among the 32 in oxides, and two among the five in Ge.", "definitions": "Strain and stress are positive in tension. The conventional cell's a lies along x and its b in the plane of x and y, and tensors are listed as xx, yy, zz, yz, xz and xy. The elastic dipole is minus the formation energy's slope in the strain, with the atoms' chemical potentials fixed. The relaxation volume is that energy's slope in the pressure, where 1 Å³ is 6.24 meV/GPa. It's the crystal's change of volume at a fixed number of sites. An atom's listed neighbours are only its nearest, and may leave out bonds that are over about a tenth longer. So these volumes and the series leave out the new site that a vacancy's atom may take elsewhere, which its formation volume and enthalpy would include. A charged defect's values depend on where its electrons go, and have the Fermi level tied to the valence band's top unless they name the conduction band. Where a strain splits either edge, dipoles and slopes take its mean. The barrier is the saddle's energy over the lowest form's, which needn't lie beside it, and leaves out the defect's formation. The migration dipole is the saddle's less the mean over the lowest form's orientations, and a positive migration volume means that pressure raises the barrier. Under biaxial strain the crystal is a film on the named plane with a free face, and under uniaxial stress a bar along the named direction with free sides, both by linear elasticity. Slopes are for the printed orientation under each equivalent plane or direction. The series takes at each sign the one that lowers the energy most, as if the defect could turn, and does so for the form and the saddle separately, so it gives the easiest copy of this hop, which needn't be enough for long-range travel. The barrier's slopes hold only while a strain splits the lowest form's orientations by less than kT.", "notes": ["Another saddle on the path lay within 0.15 eV of this one, and could become the highest under strain.", "Another form lay within 0.15 eV of the lowest, and could fall below it under strain.", "Another path's top lay within 0.15 eV of this saddle, and could come lower under strain.", "This charge needn't be the stable one at a given Fermi level.", "Without strain, one such path runs only within one plane, or any equivalent one, and the search found none as low that spreads further.", "All the methods share a supercell and k-point that needn't have the host's symmetry. Where an unpaired electron has nearly equal orbitals to choose from, that can pick one or turn the dipole."], "host_crystal": {"space_group": "P6_3mc", "a_b_c_Å": {"r²SCAN": [3.236, 3.236, 5.211], "HSE06": [3.249, 3.249, 5.221], "PBEsol": [3.23, 3.23, 5.213]}, "volume_per_atom_Å3": {"r²SCAN": 11.81, "HSE06": 11.94, "PBEsol": 11.77}, "bulk_modulus_GPa": {"r²SCAN": 150, "HSE06": 145, "PBEsol": 145}, "elastic_constants_in_r²SCAN_GPa": {"C11": 210, "C12": 130, "C13": 113, "C33": 222, "C44": 38, "C66": 40}, "band_gap_eV": {"r²SCAN": 1.26, "HSE06": 2.52, "PBEsol": 0.72}, "gap_under_pressure_meV_per_GPa": {"r²SCAN": 10.3, "HSE06": 16.1, "PBEsol": 9.9}}, "lowest_form": {"charge": -2, "net_spin_μB": 2, "structure_in_r²SCAN": {"point_group_within_0.04_Å": "m", "in_words": "One Ni has 4 O at 1.86 to 2.01 Å, and lies 0.18 Å from a site of Zn, which in the perfect crystal has 4 neighbours at a mean 1.97 Å. A site of Zn, which in the perfect crystal has 4 neighbours at a mean 1.97 Å, is empty, with 4 O at 2.16 to 2.30 Å from its middle. The host's other largest moves are O by 0.32 Å and O by 0.32 Å. The largest moments, in μB, are 1.68 on Ni.", "nearest_atoms_Å": ["Ni -0.76 0.44 -1.23", "O -1.12 0.66 0.58", "O 0.79 -0.46 -2.09", "O -2.41 -0.43 -1.99", "O -0.84 2.31 -1.99", "O 2.53 0.59 0.55", "O 0.76 -2.50 0.53", "O 0.76 -0.44 3.53"]}, "Bader_charges_and_volumes_in_r²SCAN": "Ni +1.23 e and 11.2 Å³; the perfect host's O -1.29 e and 13.1 Å³; the perfect host's Zn +1.29 e and 10.5 Å³", "elastic_dipole_eV": {"r²SCAN": [-0.7, -0.7, 0.4, 0.6, -1.0, 0.0], "HSE06": [1.8, 1.7, 2.6, 0.6, -1.0, -0.1], "PBEsol": [-1.1, -1.3, 0.4, 0.5, -0.9, -0.1]}, "relaxation_volume_Å3": {"r²SCAN": -0.3, "HSE06": 2.3, "PBEsol": -0.7}, "relaxation_volume_with_the_Fermi_level_at_the_conduction_band_Å3": {"r²SCAN": -3.6, "HSE06": -2.9, "PBEsol": -3.9}}, "saddle": {"charge": -2, "net_spin_μB": 2, "structure_in_r²SCAN": {"point_group_within_0.04_Å": "1", "in_words": "One Ni has 4 O at 1.92 to 1.98 Å and 1 Zn at 2.67 Å, and lies 0.34 Å from a site of Zn, which in the perfect crystal has 4 neighbours at a mean 1.97 Å. One Zn lies between the sites, with 1 O at 1.86 Å, 3 O at 2.15 to 2.22 Å and 1 Ni at 2.67 Å. A site of Zn, which in the perfect crystal has 4 neighbours at a mean 1.97 Å, is empty, with 4 O at 2.00 to 2.14 Å from its middle. A site of Zn, which in the perfect crystal has 4 neighbours at a mean 1.97 Å, is empty, with 4 O at 1.99 to 2.14 Å from its middle. The largest moments, in μB, are 1.65 on Ni.", "nearest_atoms_Å": ["Zn 0.34 0.26 0.23", "Ni -1.93 -1.13 -0.05", "O 1.72 0.97 -0.79", "O -3.46 -2.01 -0.81", "O -0.16 -1.74 -0.60", "O -1.58 0.71 -0.62", "O -1.66 -0.98 1.91", "O 0.02 1.68 1.89", "O 1.49 -0.86 1.91", "O -0.02 3.88 -0.74", "O 3.35 -1.99 -0.75"]}, "Bader_charges_and_volumes_in_r²SCAN": "Ni +1.18 e and 10.6 Å³; Zn +1.33 e and 10.2 Å³", "elastic_dipole_eV": {"r²SCAN": [-4.4, -8.8, -4.4, -0.3, -0.4, 3.5], "HSE06": [-1.7, -6.2, -1.6, -0.4, -0.7, 3.9], "PBEsol": [-5.1, -9.0, -3.6, -0.2, 0.0, 2.9]}, "relaxation_volume_Å3": {"r²SCAN": -6.2, "HSE06": -3.5, "PBEsol": -6.5}, "relaxation_volume_with_the_Fermi_level_at_the_conduction_band_Å3": {"r²SCAN": -9.5, "HSE06": -8.6, "PBEsol": -9.7}}, "hop": {"largest_moves_between_its_ends": "Zn by (1.6, -2.8, 0.0) Å", "barrier_eV": {"r²SCAN": 0.96, "HSE06": 1.12, "PBEsol": 0.86}, "migration_dipole_eV": {"r²SCAN": [-3.7, -8.1, -4.8, -0.3, -0.4, 3.5], "HSE06": [-3.5, -8.0, -4.2, -0.4, -0.7, 3.9], "PBEsol": [-3.9, -7.8, -4.0, -0.2, 0.0, 2.9]}, "migration_volume_Å3": {"r²SCAN": -5.9, "HSE06": -5.7, "PBEsol": -5.8}, "slopes_of_the_barrier": {"meV_per_%_of_biaxial_strain": {"(0 0 1)": {"r²SCAN": 70, "HSE06": 74, "PBEsol": 78}}, "meV_per_%_of_strain_under_uniaxial_stress": {"[1 0 0]": {"r²SCAN": -14, "HSE06": -11, "PBEsol": -8}, "[1 1 0]": {"r²SCAN": -10, "HSE06": -11, "PBEsol": -2}, "[0 1 0]": {"r²SCAN": 79, "HSE06": 85, "PBEsol": 71}}}, "classical_rates_with_an_assumed_prefactor_of_1e13_per_s": {"at_400_°C": {"log10_of_hops_per_s": {"r²SCAN": 5.8, "HSE06": 4.6, "PBEsol": 6.6}, "factor_at_1_GPa_of_pressure": {"r²SCAN": 1.9, "HSE06": 1.9, "PBEsol": 1.9}, "range_of_the_methods_in_decades": 1.9}}}, "agreement_of_the_methods": "Each of the defect's volumes and slopes has 3 methods. Of the 9 that aren't close to zero, they differ on the sign of 1 (the volume of the lowest form), and their range is a median 26% of the largest size.", "series_in_r²SCAN": {"hydrostatic_pressure": {"volume_change_%": [-1.5, 0.0, 1.5], "pressure_GPa": [2.33, 0.0, -2.17], "lowest_form": {"mean_distance_from_Ni_to_its_4_nearest_O_Å": [1.959, 1.967, 1.976], "mean_distance_from_an_empty_site_of_Zn_to_its_neighbours_Å": [2.178, 2.228, 2.277]}, "saddle": {"mean_distance_from_Ni_to_its_4_nearest_O_Å": [1.945, 1.952, 1.958], "mean_distance_from_an_empty_site_of_Zn_to_its_neighbours_less_any_that_has_left_its_site_Å": [2.027, 2.049, 2.075]}, "barrier_eV": [0.882, 0.962, 1.043]}, "biaxial_strain_on_(0 0 1)": {"strain_%": [-2.0, -1.0, 0.0, 1.0, 2.0], "stress_GPa": [-4.6, -2.27, 0.0, 2.19, 4.27], "volume_change_per_unit_strain": 0.98, "lowest_form": {"mean_distance_from_Ni_to_its_4_nearest_O_Å": [1.953, 1.96, 1.967, 1.975, 1.982], "mean_distance_from_an_empty_site_of_Zn_to_its_neighbours_Å": [2.147, 2.187, 2.228, 2.272, 2.311]}, "saddle": {"mean_distance_from_Ni_to_its_4_nearest_O_Å": [1.943, 1.948, 1.952, 1.956, 1.96], "mean_distance_from_an_empty_site_of_Zn_to_its_neighbours_less_any_that_has_left_its_site_Å": [2.021, 2.033, 2.049, 2.066, 2.084]}, "barrier_eV": [0.826, 0.892, 0.962, 1.033, 1.111]}, "uniaxial_stress_along_[1 0 0]_unless_another_is_named": {"strain_%": [-1.0, 0.0, 1.0], "stress_GPa": [-1.21, 0.0, 1.18], "volume_change_per_unit_strain": 0.26, "lowest_form": {"direction": ["[1 1 0]", null, "[1 0 0]"], "mean_distance_from_Ni_to_its_4_nearest_O_Å": [1.965, 1.967, 1.969], "mean_distance_from_an_empty_site_of_Zn_to_its_neighbours_Å": [2.217, 2.228, 2.24]}, "saddle": {"direction": ["[0 1 0]", null, "[1 0 0]"], "mean_distance_from_Ni_to_its_4_nearest_O_Å": [1.951, 1.952, 1.953], "mean_distance_from_an_empty_site_of_Zn_to_its_neighbours_less_any_that_has_left_its_site_Å": [2.043, 2.049, 2.054]}, "barrier_eV": [0.885, 0.962, 0.949]}}, "run_times": ["r²SCAN relaxation and search for lower states of the perfect supercell, in the DFT code (140 atoms): 112 s on 8 vCPUs (AMD EPYC).", "r²SCAN relaxation and search for lower states, in the DFT code (139 atoms): 400 s on 8 vCPUs (AMD EPYC).", "r²SCAN relaxations and searches for lower states under strain of the perfect supercell, in the DFT code, 5 runs (140 atoms): 156 to 310 s each on 8 vCPUs (AMD EPYC).", "r²SCAN relaxations and searches for lower states under strain, in the DFT code (139 atoms): 7,741 s on 8 vCPUs (Intel Xeon).", "r²SCAN saddle search and search for lower states, in the DFT code (139 atoms): 9,600 s on 8 vCPUs (Intel Xeon).", "r²SCAN saddle searches and searches for lower states under strain, in the DFT code (139 atoms): 6,199 s on 8 vCPUs (AMD EPYC).", "HSE06 relaxation and search for lower states of the perfect supercell, in the DFT code (140 atoms): 24 s on one H200.", "HSE06 relaxation and search for lower states, in the DFT code (139 atoms): 47 s on one H100.", "HSE06 saddle search and search for lower states, in the DFT code (139 atoms): 154 s on one H100.", "PBEsol relaxation and search for lower states of the perfect supercell, in the DFT code (140 atoms): 54 s on 8 vCPUs (AMD EPYC).", "PBEsol relaxation and search for lower states, in the DFT code (139 atoms): 1,082 s on 8 vCPUs (Intel Xeon).", "PBEsol saddle search and search for lower states, in the DFT code (139 atoms): 1,102 s on 8 vCPUs (Intel Xeon)."]}